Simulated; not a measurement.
{"formula": "ScRhIn4Ga", "space_group": "P4/mmm", "property": "Bader charges", "method": {"name": "r²SCAN, with Bader's analysis of the density", "program": "our DFT code", "known_error": "In our tests on over 100 crystals, our DFT code's and VASP's mean charges of an element differed by 0.01 e in the median, and by about 0.3 e at most, in perchlorates, where our DFT code's match a calculation with all the electrons."}, "notes": ["A Bader charge is not an oxidation state: in a salt it's usually smaller, and in an alloy it also counts how the atoms share the space.", "Our own script averages the atoms' charges, and gives any maximum of the density on a bond between two like atoms of a non-metal or metalloid to those atoms.", "Electrons between the atoms, as in an electride, count as an atom's unless the density has a maximum there."], "structure": {"cell": {"a": 4.506, "c": 7.186}, "sites": [["Sc", "1a", 0, 0, 0], ["Rh", "1b", 0, 0, 0.5], ["In", "4i", 0, 0.5, 0.2895], ["Ga", "1c", 0.5, 0.5, 0]], "relaxed_in": "r²SCAN", "starting_structure": "a calculated one from the Open Quantum Materials Database"}, "values": {"mean_charges_e": {"Sc": 1.4, "Rh": -1.0, "In": 0.05, "Ga": -0.59}, "mean_basin_volumes_Å3": {"Sc": 12.7, "Rh": 20.8, "In": 22.5, "Ga": 22.6}}, "ground_state": {"method": "r²SCAN", "program": "our DFT code", "energy_above_hull_meV_per_atom": 41, "magnetic_order": "none"}, "run_times": {"this_property": ["Our DFT code, r²SCAN single point with Bader charges (7 atoms, 640 k-points): 22 s on 4 vCPUs (AMD EPYC)."]}}